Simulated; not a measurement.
{"formula": "RaCoAm2S5", "space_group": "I4/mcm", "property": "band gap", "method": {"name": "HSE06, without phonons or spin–orbit coupling", "program": "our DFT code", "known_error": "We have no test on such magnets, and in our tests on four magnetic dioxides of actinides HSE06 missed the measured gap by 0.3 eV on average."}, "notes": ["With americium this gap may depend on the code: in our one test, of its diiodide, VASP's was 0.4 eV narrower than our DFT code's.", "HSE06 can open a false gap in a magnetic chalcogenide, pnictide or intermetallic compound of V, Cr, Fe, Co or Ni that is really a metal, or make a real gap far too wide: in one of our tests three times the measured one.", "HSE06 with spin–orbit coupling isn't set up here for magnets.", "Spin–orbit coupling, which is left out, splits a partly filled f shell, and may change this gap markedly.", "Coordinates of k are in the reciprocal axes of the conventional cell.", "The remaining notes are on the crystal's structure and ground state.", "Nearly all the compounds of Am and Ra from which the hull is built are copies of like elements' compounds, so a missing competing phase is likelier than usual.", "A partly filled 5f shell has several states in r²SCAN, and a calculation can end in one that is up to 0.1 eV per atom above the lowest, with another gap and another ranking of the magnetic orders. In our tests against measurement, r²SCAN bound trivalent americium too weakly, by about 0.8 eV for each Am atom, and tetravalent by 0.4. So it can make americium divalent where it really isn't.", "The ground state's moments on americium are the spins alone, without the orbital moments that spin–orbit coupling brings. In trivalent americium, the usual kind, the orbital moment cancels the spin, so americium may really have no moment.", "r²SCAN puts the filled 5f levels of americium too high and the empty ones too low, which can close a gap, and then makes its magnetic order unreliable.", "Without a U, r²SCAN can turn an insulating sulfide or selenide with moments into a metal, as r²SCAN did GaV₄S₈ in our tests, though most such metals had no gap in HSE06 either.", "r²SCAN can give a metal moments that are too large, or that the real one lacks, and can choose the wrong order."], "caution": "The crystal's structure or ground state is in some doubt; see the notes after the results.", "structure": {"cell": {"a": 7.832, "c": 13.524}, "sites": [["Ra", "4a", 0, 0, 0.25], ["Co", "4b", 0, 0.5, 0.25], ["Am", "8h", 0.1622, 0.6622, 0], ["S", "4c", 0, 0, 0], ["S", "16l", 0.1452, 0.6452, 0.3659]], "relaxed_in": "r²SCAN", "starting_structure": "a guess, made by putting other elements into another crystal's structure, with its cell estimated from like compounds, by learned potentials and a fit to DFT's volumes"}, "values": {"band_gap_eV": 1.14, "gap_type": "direct", "valence_top_at": "zone-boundary point k = (0.5, 0.5, 0)", "conduction_bottom_at": "zone-boundary point k = (0.5, 0.5, 0)", "least_direct_gap_eV": 1.14, "band_gap_with_spin_orbit_eV": null}, "ground_state": {"method": "r²SCAN", "program": "our DFT code", "energy_above_hull_meV_per_atom": 14, "band_gap_eV": 0.0, "band_gap_with_spin_orbit_eV": 0.0, "magnetic_order": "ferrimagnetic"}, "notes_on_the_results": {"notes": ["Both edges belong to the majority spin.", "The structure was relaxed as a metal's, since r²SCAN leaves it no gap.", "The remaining notes are on the crystal's structure and ground state.", "Spin–orbit coupling takes the ground state's density of states at the Fermi level from 0.71 to 0.91 per eV per atom. So large a change may come from a sharp peak, and is then unreliable."]}, "run_times": {"this_property": ["Our DFT code, HSE06 single point with band energies, 2 runs (18 atoms, 16 k-points, bands at 4 k-points, spin-polarised): 4.3 to 4.4 min each on 32 vCPUs (Intel Xeon).", "Our DFT code, PBEsol+U single point, 2 runs (18 atoms, 2×2×2 k-mesh, spin-polarised): 39 to 44 s each on 4 vCPUs (Intel Xeon).", "Our DFT code, PBEsol+U search for the lowest filling of the orbitals (18 atoms, 2×2×2 k-mesh, spin-polarised, light settings): 11 min on 4 vCPUs (Intel Xeon).", "Together these used 5.5 vCPU-hours."]}}